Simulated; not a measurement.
{"formula": "PtS6Cl2", "space_group": "P-1", "property": "Bader charges", "method": {"name": "r²SCAN+rVV10, with Bader's analysis of the density", "program": "our DFT code", "known_error": "In our tests on over 100 crystals, our DFT code's and VASP's mean charges of an element differed by 0.01 e in the median, and by about 0.3 e at most, in perchlorates, where our DFT code's match a calculation with all the electrons."}, "notes": ["A Bader charge is not an oxidation state: in a salt it's usually smaller, and in an alloy it also counts how the atoms share the space.", "Our own script averages the atoms' charges, and gives any maximum of the density on a bond between two like atoms of a non-metal or metalloid to those atoms.", "The values leave out spin–orbit coupling.", "The remaining notes are on the crystal's structure and ground state.", "In our tests on compounds of Rh, Ir, Pd, Pt or Au with oxygen or a halogen, the gap in r²SCAN+rVV10 was typically 30 to 50% narrower than HSE06's, which may itself be too wide."], "structure": {"cell": {"a": 4.236, "b": 7.148, "c": 7.589, "alpha": 64.69, "beta": 83.53, "gamma": 82.63}, "sites": [["Pt", "1a", 0, 0, 0], ["S", "2i", 0.0447, 0.515, 0.7426], ["S", "2i", 0.1478, 0.2356, 0.4857], ["S", "2i", 0.1495, 0.732, 0.2828], ["Cl", "2i", 0.3712, 0.8418, 0.8469]], "relaxed_in": "r²SCAN+rVV10", "starting_structure": "a calculated one from the Open Quantum Materials Database"}, "values": {"mean_charges_e": {"Pt": 0.51, "S": 0.07, "Cl": -0.46}, "mean_basin_volumes_Å3": {"Pt": 20.7, "S": 21.8, "Cl": 27.2}}, "ground_state": {"method": "r²SCAN+rVV10", "program": "our DFT code", "energy_above_hull_meV_per_atom": 63, "magnetic_order": "none"}, "run_times": {"this_property": ["Our DFT code, r²SCAN+rVV10 single point with Bader charges (9 atoms, 200 k-points): 14 s on 16 vCPUs (Intel Xeon)."]}}